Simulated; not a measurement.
{"formula": "CaLa6Mg2", "space_group": "C2/m", "property": "plasma frequency and Fermi velocity", "method": {"name": "r²SCAN", "program": "The DFT code and BoltzTraP2 26.3.1", "known_error": "In our tests on 28 metals, its plasma frequencies missed the measured ones by 13% in the median and were mostly too high, most of all in the magnets Fe and FeSn, at 1.7 and 2.6 times the measured."}, "notes": ["BoltzTraP2 interpolated the bands from 1487 irreducible k-points. The sums over the Fermi surface are at 300 K, without spin–orbit coupling. The plasma frequency is Drude's, unscreened. All electrons are taken to have one mean free path λ, which isn't calculated. Correlations that make electrons heavier are left out.", "These are the figures of the magnetic order that is given, and can change much with that order."], "caution": "The crystal's structure or ground state is in some doubt; see the notes after the results.", "structure": {"cell": {"a": 13.523, "b": 3.943, "c": 12.689, "beta": 108.97}, "sites": [["Ca", "2a", 0, 0, 0], ["La", "4i", 0.0191, 0, 0.3392], ["La", "4i", 0.3097, 0, 0.4114], ["La", "4i", 0.3136, 0, 0.1256], ["Mg", "4i", 0.3555, 0, 0.7955]], "relaxed_in": "r²SCAN", "starting_structure": "a calculated one from the Alexandria database"}, "values": {"plasma_frequency_eV": 2.27, "rms_fermi_velocity_1e5_m_per_s": 2.84, "resistivity_times_mean_free_path_1e-16_ohm_m2": 29.0, "lowest_plasma_frequency_eV": 1.88, "highest_plasma_frequency_eV": 2.45, "resistivity_times_mean_free_path_along_best_axis_1e-16_ohm_m2": 25.2, "resistivity_times_mean_free_path_along_worst_axis_1e-16_ohm_m2": 40.6, "spin_polarisation_of_current_percent": 10}, "ground_state": {"method": "r²SCAN", "program": "dft", "energy_above_hull_meV_per_atom": 22, "magnetic_order": "ferrimagnetic"}, "notes_on_the_results": {"notes": ["The plasma frequency is 2.45 eV along b, 2.44 along a and 1.88 normal to the ab plane, with a root mean square of 2.27.", "The resistivity times λ is 25.2 × 10⁻¹⁶ Ω m² at 3° from a, 25.5 along b and 40.6 at 3° from the normal to the ab plane, with a harmonic mean of 29.0.", "The mean plasma frequency is 1.69 eV for the majority spin and 1.52 eV for the minority spin, which add in squares. In these sums the two spins have 0.46 and 0.41 states per eV and atom, with root-mean-square velocities of 2.91 and 2.77 × 10⁵ m/s. With one relaxation time, the current's spin polarisation is 10%, in favour of the majority spin.", "The remaining notes are on the crystal's structure and ground state.", "DFT often gives a metal weak moments that the real one lacks, so this one's may not be real."]}, "run_times": {"this_property": ["r²SCAN single point with band energies, 8 runs (9 atoms, 320 k-points, spin-polarised): from 70 s (bands at 69 k-points) to 2.4 min (bands at 744 k-points) on 16 vCPUs (AMD EPYC), summing to 15 min.", "BoltzTraP2, band interpolation and Boltzmann transport, 4 runs (9 atoms, 16 bands): from 4 s (69 irreducible k-points) to 11 s (1,487 irreducible k-points) on 4 vCPUs (AMD EPYC), summing to 23 s.", "Together these used 3.9 vCPU-hours."]}}